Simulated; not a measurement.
{"material": "amorphous SiO₂/largely crystalline HfO₂ with an oxide layer of 75% V and 25% W", "family": "dipole layers between amorphous silica and largely crystalline hafnia", "design": {"dopant": "W", "codopant": "V", "share": 75}, "added_cations_1e14_per_cm2": {"V": 5.44, "W": 1.81}, "method": "Learned potentials made this structure. NEP89 quenched the two films, and PET-MAD relaxed them, and then, with every mass set to 25 u, melted the middle of the stack at 5000 K, held it at 3200 K for 4.5 ps, cooled it to 1400 K in 9 ps and then to 100 K, and relaxed it. r²SCAN at 500 eV (PAW, Γ point, dipole correction) then relaxed it for up to 12 steps, towards 0.12 eV/Å. Atoms tagged 0 stayed where the potentials put them, and those tagged 2 moved as one body. The undoped stacks' and crystalline oxides' values were calculated beforehand in the DFT code, with the same PAW files. A threshold shift is the vacuum step of a blank, which is the same stack with a layer of HfO₂, less this stack's.", "check_against_measurements": "This method missed its check: for six elements, differences between mean shifts were 0.32 V off, where 0.25 was allowed and predicting no change gives 0.44. That supports a large change's direction, and not its size. The other quantities are unchecked. No measured shift was compared for V. No measured shift was compared for W.", "limits": "There is no silicon channel, gate metal or fixed charge, and the layer was put at the interface by hand. The potentials have no explicit long-range electrostatics. PET-MAD's energies favour large dipoles more than r²SCAN's do, so it probably exaggerates differences between layers. The slab's free faces can set its gap. The melt's height is fixed by an assumed volume for each oxide, which the added thickness mostly repeats.", "note": "This is one small glass. Its step scatters from glass to glass by 0.6 to 1.2 V, depending on the layer, so only the mean of many is a prediction. A state's shares are as the DFT code divides it among the atoms, and another division would give other shares.", "zero_of_the_shifts": "The blank only adds HfO₂ to HfO₂, which should shift nothing, yet its vacuum step lies 0.26 ± 0.05 V from that of the stack with no layer, for an unknown cause. So the zero of these shifts is unsure by about that much, and those from the blank were mostly more negative than the measured ones. This layer's mean shift is negative from the blank and positive from the stack with no layer, so the calculation doesn't show which way it moves a threshold.", "threshold_shift_of_all_cells_V": {"mean": -0.19, "standard_error": 0.072, "cells": 119, "mean_from_the_stack_with_no_layer": 0.081}, "r2SCAN": {"vacuum_step_hafnia_less_silica_eV": -1.496, "slab_gap_eV": 2.321, "highest_filled_state_shares": {"O": 0.95, "Si": 0.0, "Hf": 0.05, "V": 0.0, "W": 0.0}, "lowest_empty_state_shares": {"O": 0.29, "Si": 0.0, "Hf": 0.05, "V": 0.65, "W": 0.01}, "threshold_shift_V": -0.179, "largest_force_left_eV_per_angstrom": 0.105, "dopants": {"V": {"effective_coordination_number": 3.85, "oxygen_bond_angstrom": 1.729, "share_of_its_oxygens_on_Si": 0.22, "share_of_its_oxygens_on_Hf": 0.52}, "W": {"effective_coordination_number": 5.25, "oxygen_bond_angstrom": 1.878, "share_of_its_oxygens_on_Si": 0.09, "share_of_its_oxygens_on_Hf": 0.73}}, "Si_O_Si_bridges": 44, "oxygens_on_one_Si": 8, "O_O_bonds": 0}, "structure_from_the_learned_potentials": {"cell_angstrom": [10.5, 10.5, 30.0], "elements": "O O O Si O O O Si Si Si O O O O Si O O O O O O O O O O Si Si O O O Si Si O Si O O Si O O O Si Si Si O Si O O Si O O O O O O O O Si O Si O O Si Si O Si O Si Si O Si O O O Hf O O Hf O O Hf O O O Hf O O Hf Hf Hf O O Hf Hf O O O Hf Hf O O O O O O O Hf O Hf Hf Hf O O O O O O O Hf O O Hf O O Hf O Hf O O O Hf Hf O Hf O O O O O O O O Hf Hf O V O O O O V O V W O O O O O O O V V O O O O O O W O V O O", "tags": "10011101101011011000001010011010111000100000101001110010001011000011011122122111111212222111221121222212211112121222111122112111111121211222212111111111111111111111111111111", "positions_angstrom": [[6.477, 2.315, 12.171], [8.244, 7.063, 5.001], [1.873, 1.411, 6.82], [9.59, 1.935, 14.406], [8.062, 9.565, 12.013], [2.454, 6.258, 9.968], [1.326, 9.439, 7.089], [6.749, 5.973, 10.378], [9.709, 2.712, 9.437], [7.905, 9.722, 8.296], [5.564, 1.164, 14.391], [9.821, 8.393, 6.279], [7.319, 7.263, 11.138], [9.729, 0.825, 15.563], [4.308, 3.884, 6.209], [1.897, 0.741, 11.66], [5.919, 2.902, 9.624], [9.495, 9.501, 8.626], [7.973, 9.884, 5.085], [5.726, 4.216, 5.486], [7.394, 2.097, 5.353], [3.8, 10.243, 7.314], [2.466, 5.015, 14.557], [7.485, 3.846, 7.402], [7.427, 6.023, 8.939], [7.238, 3.66, 5.789], [0.405, 1.994, 6.569], [0.405, 2.467, 10.479], [10.447, 3.28, 14.963], [1.698, 5.361, 7.556], [4.158, 8.026, 12.401], [2.68, 9.256, 7.937], [3.721, 4.06, 10.417], [1.896, 9.754, 11.004], [8.328, 2.23, 10.197], [7.784, 0.582, 7.415], [1.443, 4.853, 6.025], [3.001, 4.612, 5.515], [0.239, 1.545, 18.137], [8.394, 4.509, 5.011], [8.338, 4.94, 8.26], [3.43, 1.327, 7.21], [1.965, 6.646, 8.495], [0.536, 7.417, 8.552], [6.921, 8.839, 11.116], [4.382, 4.26, 7.813], [9.433, 4.294, 9.243], [0.031, 8.687, 7.682], [7.431, 8.528, 7.258], [2.372, 9.735, 9.462], [2.896, 8.842, 11.847], [5.431, 8.816, 11.754], [0.649, 3.451, 5.932], [0.347, 5.81, 5.222], [7.005, 9.564, 9.643], [4.195, 2.248, 6.122], [9.213, 5.822, 5.537], [9.158, 5.789, 7.164], [7.005, 2.99, 10.805], [9.852, 1.128, 5.689], [3.951, 6.427, 12.088], [0.933, 2.01, 11.935], [8.248, 0.815, 5.861], [3.086, 7.684, 7.876], [8.273, 8.459, 5.842], [10.147, 2.132, 7.965], [3.793, 5.678, 10.655], [4.438, 3.303, 9.147], [3.798, 1.894, 8.682], [6.49, 2.329, 13.795], [0.388, 9.138, 11.102], [5.192, 6.112, 9.971], [9.206, 1.028, 22.724], [5.283, 9.864, 23.424], [5.873, 2.738, 17.057], [4.009, 2.722, 24.622], [5.482, 6.185, 23.112], [9.97, 6.197, 15.322], [9.572, 7.885, 22.26], [9.905, 0.628, 19.658], [1.858, 6.715, 21.387], [8.771, 6.486, 18.46], [3.135, 1.679, 17.42], [2.902, 7.747, 24.368], [8.172, 1.737, 19.849], [1.114, 4.398, 22.929], [5.376, 2.652, 23.082], [7.836, 0.985, 24.26], [0.445, 6.394, 22.912], [5.38, 0.798, 19.143], [2.768, 1.528, 19.774], [6.7, 0.554, 20.652], [2.662, 4.401, 24.231], [3.463, 9.702, 24.817], [8.952, 3.741, 22.412], [7.242, 7.042, 21.961], [0.044, 2.596, 23.189], [1.583, 2.796, 18.685], [6.082, 8.133, 23.913], [6.931, 5.972, 24.609], [3.868, 4.305, 22.586], [6.397, 4.37, 22.705], [7.248, 0.18, 16.54], [8.796, 9.506, 24.222], [1.208, 8.342, 23.459], [5.638, 3.097, 19.141], [3.274, 6.894, 19.232], [10.012, 4.615, 16.527], [8.914, 3.712, 20.344], [8.057, 7.606, 23.783], [3.018, 2.425, 14.877], [9.205, 2.655, 24.741], [9.701, 5.652, 20.749], [1.531, 2.731, 24.794], [1.633, 6.156, 24.673], [1.186, 0.739, 23.253], [0.001, 7.777, 19.621], [5.106, 7.901, 20.372], [5.674, 2.398, 21.002], [4.971, 6.044, 21.04], [10.294, 9.835, 22.66], [3.936, 7.775, 22.71], [8.495, 9.76, 20.739], [3.128, 5.248, 20.797], [6.22, 0.042, 24.999], [4.089, 0.913, 15.701], [0.719, 9.952, 20.844], [0.109, 2.434, 20.652], [0.796, 8.498, 15.972], [1.859, 8.427, 20.029], [2.928, 5.521, 17.637], [1.681, 3.958, 16.893], [7.968, 4.298, 24.107], [6.712, 7.981, 19.349], [6.499, 0.924, 22.695], [0.8, 6.15, 17.57], [1.546, 7.511, 13.879], [6.73, 2.737, 24.59], [9.361, 6.031, 24.119], [3.886, 0.926, 22.746], [4.087, 6.013, 24.631], [8.395, 7.725, 20.395], [2.762, 1.121, 24.392], [3.986, 4.218, 19.062], [9.685, 8.901, 12.383], [4.165, 8.086, 14.026], [7.154, 4.214, 19.508], [10.213, 1.613, 12.945], [1.666, 4.739, 19.49], [6.216, 4.164, 16.171], [4.983, 5.204, 16.728], [1.864, 3.558, 14.452], [2.584, 8.252, 15.078], [9.544, 7.362, 13.01], [9.22, 9.914, 18.115], [10.302, 9.589, 13.726], [4.369, 10.033, 17.15], [1.661, 3.248, 12.696], [7.918, 4.505, 16.375], [2.011, 9.659, 18.407], [10.268, 6.091, 19.0], [8.734, 10.149, 16.498], [5.862, 9.399, 21.489], [7.162, 4.594, 11.138], [8.043, 2.282, 14.24], [5.947, 3.742, 14.477], [9.888, 4.13, 18.511], [3.712, 9.382, 20.124], [3.516, 0.22, 18.663], [2.762, 10.086, 14.991], [10.122, 7.841, 14.886], [8.712, 8.555, 15.58], [3.089, 7.174, 16.427]]}, "structure_after_r2SCAN": {"cell_angstrom": [10.5, 10.5, 30.0], "elements": "O O O Si O O O Si Si Si O O O O Si O O O O O O O O O O Si Si O O O Si Si O Si O O Si O O O Si Si Si O Si O O Si O O O O O O O O Si O Si O O Si Si O Si O Si Si O Si O O O Hf O O Hf O O Hf O O O Hf O O Hf Hf Hf O O Hf Hf O O O Hf Hf O O O O O O O Hf O Hf Hf Hf O O O O O O O Hf O O Hf O O Hf O Hf O O O Hf Hf O Hf O O O O O O O O Hf Hf O V O O O O V O V W O O O O O O O V V O O O O O O W O V O O", "tags": "10011101101011011000001010011010111000100000101001110010001011000011011122122111111212222111221121222212211112121222111122112111111121211222212111111111111111111111111111111", "positions_angstrom": [[6.465, 2.117, 11.977], [8.244, 7.063, 5.001], [1.873, 1.411, 6.82], [9.516, 1.697, 14.335], [8.123, 9.473, 12.057], [2.47, 6.234, 9.955], [1.326, 9.439, 7.089], [6.76, 5.923, 10.392], [9.757, 2.728, 9.444], [7.905, 9.722, 8.296], [5.552, 0.831, 14.124], [9.821, 8.393, 6.279], [7.334, 7.202, 11.171], [9.545, 0.503, 15.428], [4.308, 3.884, 6.209], [1.912, 0.745, 11.643], [5.95, 2.91, 9.522], [9.495, 9.501, 8.626], [7.973, 9.884, 5.085], [5.726, 4.216, 5.486], [7.394, 2.097, 5.353], [3.8, 10.243, 7.314], [2.66, 4.802, 14.844], [7.485, 3.846, 7.402], [7.435, 6.016, 8.955], [7.238, 3.66, 5.789], [0.405, 1.994, 6.569], [0.418, 2.536, 10.549], [10.362, 2.947, 15.025], [1.698, 5.361, 7.556], [4.183, 8.006, 12.408], [2.68, 9.256, 7.937], [3.746, 4.036, 10.425], [1.943, 9.758, 11.003], [8.365, 2.196, 10.133], [7.784, 0.582, 7.415], [1.443, 4.853, 6.025], [3.001, 4.612, 5.515], [0.414, 0.984, 17.936], [8.394, 4.509, 5.011], [8.338, 4.94, 8.26], [3.43, 1.327, 7.21], [1.965, 6.646, 8.495], [0.536, 7.417, 8.552], [6.963, 8.787, 11.14], [4.382, 4.26, 7.813], [9.442, 4.302, 9.242], [0.031, 8.687, 7.682], [7.431, 8.528, 7.258], [2.414, 9.745, 9.464], [2.93, 8.848, 11.865], [5.472, 8.782, 11.773], [0.649, 3.451, 5.932], [0.347, 5.81, 5.222], [7.045, 9.526, 9.671], [4.195, 2.248, 6.122], [9.213, 5.822, 5.537], [9.158, 5.789, 7.164], [7.025, 2.93, 10.708], [9.852, 1.128, 5.689], [3.954, 6.411, 12.083], [0.92, 1.979, 11.994], [8.248, 0.815, 5.861], [3.086, 7.684, 7.876], [8.273, 8.459, 5.842], [10.147, 2.132, 7.965], [3.803, 5.658, 10.655], [4.444, 3.299, 9.133], [3.798, 1.894, 8.682], [6.449, 2.033, 13.581], [0.443, 9.108, 11.047], [5.208, 6.08, 9.978], [9.294, 0.577, 22.525], [5.37, 9.414, 23.226], [5.768, 2.319, 16.773], [4.096, 2.271, 24.424], [5.57, 5.734, 22.914], [10.034, 5.863, 15.121], [9.672, 7.417, 22.07], [9.985, 0.145, 19.422], [1.903, 6.261, 21.17], [9.061, 5.827, 17.917], [3.26, 1.298, 17.326], [2.99, 7.297, 24.17], [8.275, 1.26, 19.665], [1.202, 3.947, 22.731], [5.464, 2.201, 22.883], [7.924, 0.534, 24.062], [0.532, 5.943, 22.713], [5.471, 0.352, 18.969], [2.81, 1.071, 19.64], [6.805, 0.106, 20.476], [2.75, 3.95, 24.033], [3.551, 9.252, 24.619], [9.049, 3.299, 22.188], [7.331, 6.593, 21.769], [0.131, 2.145, 22.99], [1.606, 2.364, 18.498], [6.169, 7.682, 23.715], [7.018, 5.522, 24.411], [3.956, 3.854, 22.388], [6.484, 3.92, 22.506], [7.071, -0.31, 16.221], [8.884, 9.055, 24.024], [1.295, 7.892, 23.261], [5.637, 2.597, 18.93], [3.383, 6.438, 19.053], [9.721, 4.348, 16.409], [8.978, 3.248, 20.1], [8.145, 7.156, 23.585], [3.224, 2.218, 14.848], [9.292, 2.204, 24.543], [9.637, 5.249, 20.427], [1.619, 2.28, 24.596], [1.72, 5.705, 24.474], [1.274, 0.288, 23.055], [0.081, 7.308, 19.335], [5.226, 7.424, 20.118], [5.766, 1.96, 20.802], [5.056, 5.597, 20.843], [10.381, 9.384, 22.462], [4.023, 7.324, 22.512], [8.614, 9.275, 20.585], [3.214, 4.812, 20.567], [6.307, -0.409, 24.801], [4.218, 0.593, 15.598], [0.797, 9.472, 20.644], [0.174, 1.979, 20.408], [0.801, 8.201, 15.916], [1.961, 7.986, 19.86], [2.996, 5.15, 17.335], [1.816, 3.462, 16.721], [8.056, 3.848, 23.909], [6.876, 7.407, 19.143], [6.587, 0.473, 22.497], [0.985, 5.735, 17.304], [1.622, 7.27, 13.846], [6.817, 2.286, 24.392], [9.448, 5.58, 23.921], [3.973, 0.475, 22.548], [4.175, 5.562, 24.432], [8.526, 7.236, 20.242], [2.849, 0.67, 24.194], [3.998, 3.762, 18.893], [9.775, 8.808, 12.329], [4.185, 8.027, 14.029], [7.216, 3.663, 19.175], [10.156, 1.424, 12.873], [1.649, 4.374, 19.281], [6.093, 3.777, 15.921], [4.961, 4.862, 16.53], [1.992, 3.336, 14.728], [2.586, 8.083, 15.095], [9.685, 7.204, 12.855], [9.056, 9.567, 17.902], [10.449, 9.41, 13.669], [4.405, 9.626, 16.991], [1.597, 3.104, 12.95], [7.765, 4.157, 16.128], [2.078, 9.226, 18.249], [10.496, 5.622, 18.749], [8.599, 9.752, 16.265], [5.952, 8.935, 21.252], [7.161, 4.519, 11.124], [7.971, 2.07, 14.117], [5.822, 3.438, 14.238], [10.027, 3.565, 18.282], [3.8, 8.915, 19.947], [3.574, -0.208, 18.522], [2.696, 9.927, 14.988], [10.23, 7.494, 14.704], [8.761, 8.195, 15.326], [3.188, 6.994, 16.393]]}, "run_times": ["melt and quench of 2 cells with the learned potential PET-MAD, 64 runs (173 atoms): 3,516 to 6,441 s each on 4 vCPUs (AMD EPYC).", "r²SCAN relaxation, 128 runs (173 atoms): 107 to 1,546 s each on 16 vCPUs (AMD EPYC, Intel Xeon).", "HSE06 single point, 4 runs (173 atoms): 647 to 3,188 s each on 16 vCPUs (AMD EPYC, Intel Xeon)."]}